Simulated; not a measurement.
{"formula": "RbNb3O6(TeO3)2", "space_group": "Pbcm", "property": "relaxed structure and formation energy", "method": {"name": "r²SCAN", "program": "dft", "known_error": "On oxides and halides in our tests, it missed measured formation enthalpies by 0.07 eV per atom and volumes by 1% on average. Its competing phases and elements may have used any of our builds. Put on one zero, their energies agreed within 0.13 meV per atom in nine of ten, but about one magnetic run in fifty ended in another state."}, "notes": ["A learned potential took the relaxation's first steps, and DFT finished it. No distortion of lower symmetry was looked for, except any that an order of spins or orbitals brings, so the crystal may be unstable against one.", "The values with spin–orbit coupling rest on a further run, with no atom moved. All the others leave it out.", "The hull is built from a list of measured and predicted phases of these elements, in the same method. Most of those were relaxed by a learned potential and then loosely by DFT, which in a few left the potential's cell as it was.", "In our tests the cohesive energies of 22 transition metals missed by 0.4 eV per atom on average, and a compound carries its elements' errors in proportion.", "A label such as Nb1 counts that element's sites, in the structure's order.", "The formation energy is relative to bcc Rb, bcc Nb, trigonal Te and O₂ molecules.", "Our list of phases has no other structure of this formula, so none was compared.", "The gap in r²SCAN is typically 20 to 30% too narrow, by our tests."], "values": {"formation_energy_eV_per_atom": -2.283, "energy_above_hull_meV_per_atom": 0, "cohesive_energy_eV_per_atom": 5.54, "band_gap_eV": 2.95, "gap_is_direct": false, "least_direct_gap_eV": 3.02, "density_g_per_cm3": 5.08, "volume_Å3_per_atom": 14.73, "magnetic_order": "none", "formation_energy_with_spin_orbit_eV_per_atom": -2.277, "band_gap_with_spin_orbit_eV": 2.94, "least_direct_gap_with_spin_orbit_eV": 3.02, "dimensions_of_bonding": 3, "is_polar": false, "nearest_neighbours_Å": {"Nb–O": 1.8, "Te–O": 1.87, "Rb–O": 2.97}, "neighbours": {"Rb": "13 O at 2.97 to 3.37 Å", "Nb1 and Nb2": "6 O at 1.80 to 2.23 Å [NbO₆ octahedron, uneven bonds, angles 82 to 102°]", "Te": "3 O (1 at 1.87, 1 at 1.88 and 1 at 1.89 Å) [TeO₃ trigonal pyramid]", "O1": "2 Nb at 1.94 Å (165° apart)", "O2 and O3": "2 Nb (1 at 1.80 to 1.81 and 1 at 2.22 to 2.23 Å) (175 to 176° apart) and 1 Rb at 3.37 Å", "O4": "1 Te at 1.88 Å and 1 Nb at 2.06 Å (Te–O–Nb 121°)", "O5": "2 Nb at 1.94 and 1.95 Å (160° apart) and 2 Rb at 3.14 and 3.21 Å", "O6": "1 Te at 1.89 Å, 1 Nb at 2.04 Å (Te–O–Nb 130°) and 1 Rb at 3.03 Å", "O7": "1 Te at 1.87 Å, 1 Nb at 2.08 Å (Te–O–Nb 134°) and 2 Rb at 2.97 and 3.08 Å"}, "shortest_distances_of_other_pairs_Å": {"Rb–Nb": 3.77, "Nb–Nb": 3.83}, "lowest_mixture_of_other_formulas": [{"formula": "RbNb3O8", "space_group": "Cmcm", "share_of_atoms": 0.667, "formation_energy_eV_per_atom": -2.852, "structure_is_by_analogy": true}, {"formula": "TeO2", "space_group": "P4_32_12", "share_of_atoms": 0.333, "formation_energy_eV_per_atom": -1.056, "structure_is_from": "the Materials Project"}], "energy_above_that_mixture_meV_per_atom": -30}, "structure": {"cell": {"a": 4.029, "b": 14.983, "c": 17.573}, "sites": [["Rb", "4d", 0.2207, 0.0752, 0.25], ["Nb", "4d", 0.2416, 0.7936, 0.25], ["Nb", "8e", 0.2358, 0.6506, 0.0696], ["Te", "8e", 0.3816, 0.0872, 0.5968], ["O", "4c", 0.7029, 0.25, 0], ["O", "4d", 0.2067, 0.2997, 0.25], ["O", "8e", 0.21, 0.1466, 0.068], ["O", "8e", 0.2867, 0.5677, 0.5234], ["O", "8e", 0.2945, 0.7077, 0.1679], ["O", "8e", 0.2978, 0.6046, 0.6736], ["O", "8e", 0.2993, 0.5306, 0.1274]], "relaxed_in": "r²SCAN", "before_relaxation": {"source": "a calculated one from the Materials Project", "space_group": "Pbcm", "cell": {"a": 4.117, "b": 15.24, "c": 17.828}, "sites": [["Rb", "4d", 0.2194, 0.074, 0.25], ["Nb", "4d", 0.2402, 0.7931, 0.25], ["Nb", "8e", 0.2344, 0.6508, 0.0694], ["Te", "8e", 0.3864, 0.0863, 0.5968], ["O", "4c", 0.7035, 0.25, 0], ["O", "4d", 0.2043, 0.2993, 0.25], ["O", "8e", 0.2079, 0.1469, 0.0679], ["O", "8e", 0.2848, 0.568, 0.5232], ["O", "8e", 0.293, 0.7078, 0.1678], ["O", "8e", 0.2965, 0.605, 0.6734], ["O", "8e", 0.3015, 0.5309, 0.1273]]}}, "notes_on_the_results": {"notes": ["Through its 6 O, each Nb shares corners with 4 Nb (Nb–O–Nb 160 to 176°) and 2 Te. Through its 3 O, Te shares corners with 3 Nb. That count leaves out Rb.", "The relaxed crystal is itself among the listed phases, one from the Materials Project, and the Materials Project or the COD lists a sample in its space group.", "No moments survive from a start with parallel spins.", "The band gap is indirect, from the zone-boundary point k = (0.5, 0, 0) to Γ. The least direct gap lies at the zone-boundary point k = (0.5, 0, 0). Here k is in the reciprocal axes of the conventional cell."]}, "run_times": {"relaxation_and_ground_state": ["The learned potential PET-MAD, first guess at the structure, which DFT may not use (72 atoms): 21 s on 4 vCPUs (AMD EPYC).", "r²SCAN single point, 3 runs (72 atoms): from 55 s (6 k-points) to 1.9 min (40 k-points) on 4 vCPUs (Intel Xeon), summing to 4.2 min.", "r²SCAN relaxation (72 atoms, 10 k-points, 7 steps): 6 s on one H100 GPU.", "r²SCAN single point with band energies (72 atoms, 8 k-points, bands at 37 k-points): 26 s on 16 vCPUs (AMD EPYC).", "r²SCAN single point with band energies (72 atoms, 8 k-points, bands at 36 k-points): 4 s on one H100 GPU.", "r²SCAN+SOC single point with band energies (72 atoms, 6 k-points, bands at 13 k-points): 5 s on one H100 GPU.", "Together these used 25 vCPU-minutes and 15 s of an H100."]}}